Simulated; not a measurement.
{"series": "Capture at the (0/-1) level of C_Si in silicon, alone and with a neighbouring defect", "what_changes": "the neighbour", "about": "These values are gathered from the members' own records, and the series may have further members that aren't given here. A pair of members is compared in the methods that have both. The methods disagree on it if two put it in opposite orders, each by more than any stated margin, and it's otherwise too close to tell if one is within that margin. Signs are counted likewise. A percentage is null where the mean size is within the margin. Agreement between methods doesn't show that they're right.", "quantities": [{"quantity": "the level above the valence band, in eV", "methods_and_checks": ["DFT, in supercells of 120 to 224 sites, with the screened hybrid HSE06, r²SCAN with 1/ε∞ of exact exchange (DD-r²SCAN), the middle-range hybrid HISS and plain r²SCAN. Each has its own band edges and its own curves, along the line between the two charges' minima. A small v is a vacancy. HSE06's levels passed their lab check, missing 55 measured ones, mostly in Si, Ge and GaN, by 0.13 eV on average (10% of the gap), while HISS's and r²SCAN's failed it. HSE06's differences within a host missed by 0.14 eV, nearly their own mean size, its only three in oxides were about 0.4 eV too shallow, and no gate oxide or silicon nitride was checked."], "members": [{"member": "C_Si–v_Si", "note": "Its own record has further notes.", "HISS": 0.85}, {"member": "C_Si–H_i", "note": "It's outside the gap in r²SCAN.", "HSE06": 1.11, "DD-r²SCAN": 1.09, "HISS": 1.4}, {"member": "C_Si–C_Si", "note": "Its own record has further notes.", "HISS": 0.81, "r²SCAN": 0.33}, {"member": "C_Si–N_Si", "HSE06": 0.58, "DD-r²SCAN": 0.58, "HISS": 0.83, "r²SCAN": 0.36}, {"member": "C_Si–N_i", "HISS": 1.31, "r²SCAN": 0.72}, {"member": "C_Si–Na_i", "note": "0 is never the stable charge. Its own record has further notes.", "HSE06": 0.72, "DD-r²SCAN": 0.77, "HISS": 1.03, "r²SCAN": 0.52}, {"member": "C_Si–Zn_Si", "note": "Its own record has further notes.", "DD-r²SCAN": 0.33, "r²SCAN": 0.17}, {"member": "As_Si–C_Si", "note": "Its own record has further notes.", "HSE06": 0.91, "DD-r²SCAN": 0.9, "HISS": 1.19, "r²SCAN": 0.65}, {"member": "C_Si–In_Si", "note": "Its own record has further notes.", "HSE06": 0.09}, {"member": "C_Si–Sb_Si", "note": "It's outside the gap in r²SCAN.", "HSE06": 1.12, "DD-r²SCAN": 1.09, "HISS": 1.38, "r²SCAN": 0.84}, {"member": "C_Si–Pt_Si", "note": "Its own record has further notes.", "HSE06": 0.94, "DD-r²SCAN": 0.91, "HISS": 1.12}, {"member": "Au_Si–C_Si", "note": "Its own record has further notes.", "DD-r²SCAN": 0.57, "r²SCAN": 0.43}, {"member": "Bi_Si–C_Si", "HSE06": 1.02, "DD-r²SCAN": 0.99, "r²SCAN": 0.74}]}, {"quantity": "the mean of the two charges' relaxation energies, in eV", "methods_and_checks": ["DFT, in supercells of 120 to 224 sites, with the screened hybrid HSE06, r²SCAN with 1/ε∞ of exact exchange (DD-r²SCAN), the middle-range hybrid HISS and plain r²SCAN. Each has its own band edges and its own curves, along the line between the two charges' minima. A small v is a vacancy. These missed their lab check: 20 in HSE06, mostly in GaN, were too large by 0.17 eV on average (53% of their mean), as an offset and not a factor, though changes within a host were good to 28%."], "members": [{"member": "C_Si–v_Si", "note": "Its own record has further notes. In HSE06 and r²SCAN C_Si–v_Si(-1) changes its electronic state on the way to the conduction band, probably as its remaining hole hops to the carrier's atom.", "HSE06": 0.11, "DD-r²SCAN": 0.11, "HISS": 0.16, "r²SCAN": 0.08}, {"member": "C_Si–H_i", "HSE06": 0.09, "DD-r²SCAN": 0.09, "HISS": 0.11, "r²SCAN": 0.06}, {"member": "C_Si–C_Si", "note": "Its own record has further notes. In HSE06, DD-r²SCAN, HISS and r²SCAN C_Si–C_Si(-1) changes its electronic state on the way to the conduction band, probably as its remaining hole hops to the carrier's atom.", "HSE06": 0.09, "DD-r²SCAN": 0.08, "r²SCAN": 0.05}, {"member": "C_Si–N_Si", "HSE06": 0.12, "DD-r²SCAN": 0.11, "HISS": 0.16, "r²SCAN": 0.08}, {"member": "C_Si–N_i", "HSE06": 0.17, "DD-r²SCAN": 0.16, "HISS": 0.19}, {"member": "C_Si–Na_i", "note": "0 is never the stable charge. Its own record has further notes.", "HSE06": 0.19, "DD-r²SCAN": 0.19, "HISS": 0.22, "r²SCAN": 0.17}, {"member": "C_Si–Zn_Si", "note": "Its own record has further notes. r²SCAN's rests on an extended curve.", "HSE06": 0.15, "HISS": 0.2, "r²SCAN": 0.07}, {"member": "As_Si–C_Si", "note": "Its own record has further notes.", "DD-r²SCAN": 0.13, "HISS": 0.17, "r²SCAN": 0.11}, {"member": "C_Si–In_Si", "note": "Its own record has further notes. HSE06's and HISS's rest on an extended curve.", "HSE06": 0.05, "HISS": 0.16}, {"member": "C_Si–Sb_Si", "note": "r²SCAN's rests on an extended curve.", "HSE06": 0.19, "DD-r²SCAN": 0.17, "HISS": 0.2}, {"member": "C_Si–Pt_Si", "note": "Its own record has further notes.", "HSE06": 0.11, "DD-r²SCAN": 0.1, "HISS": 0.12, "r²SCAN": 0.08}, {"member": "Au_Si–C_Si", "note": "Its own record has further notes.", "HSE06": 0.11, "DD-r²SCAN": 0.11, "HISS": 0.13, "r²SCAN": 0.07}, {"member": "Bi_Si–C_Si", "HSE06": 0.15, "DD-r²SCAN": 0.13, "HISS": 0.16, "r²SCAN": 0.11}]}, {"quantity": "the classical barrier to capturing an electron, in eV, where the level is in the gap and the curves give one under 2.5", "methods_and_checks": ["DFT, in supercells of 120 to 224 sites, with the screened hybrid HSE06, r²SCAN with 1/ε∞ of exact exchange (DD-r²SCAN), the middle-range hybrid HISS and plain r²SCAN. Each has its own band edges and its own curves, along the line between the two charges' minima. A small v is a vacancy. These missed their lab check: half of 16 in HSE06 were 0.12 to 2.3 eV where the measured activation energy is under 0.09, so a high one doesn't show that the real capture is slow."], "members": [{"member": "C_Si–v_Si", "note": "Its own record has further notes. HSE06's, DD-r²SCAN's, HISS's and r²SCAN's rest on an extended curve. In HSE06 and r²SCAN C_Si–v_Si(-1) changes its electronic state on the way to the conduction band, probably as its remaining hole hops to the carrier's atom."}, {"member": "C_Si–H_i", "HSE06": 0.01, "DD-r²SCAN": 0.0, "HISS": 0.01}, {"member": "C_Si–C_Si", "note": "Its own record has further notes. HSE06's is over 0.8. DD-r²SCAN's and HISS's rest on an extended curve. In HSE06, DD-r²SCAN and HISS C_Si–C_Si(-1) changes its electronic state on the way to the conduction band, probably as its remaining hole hops to the carrier's atom."}, {"member": "C_Si–N_Si"}, {"member": "C_Si–N_i", "HSE06": 0.0, "DD-r²SCAN": 0.0, "HISS": 0.01, "r²SCAN": 0.01}, {"member": "C_Si–Na_i", "note": "0 is never the stable charge. Its own record has further notes.", "DD-r²SCAN": 0.09, "HISS": 0.06, "r²SCAN": 0.02}, {"member": "C_Si–Zn_Si", "note": "Its own record has further notes. HSE06's, DD-r²SCAN's, HISS's and r²SCAN's rest on an extended curve."}, {"member": "As_Si–C_Si", "note": "Its own record has further notes. r²SCAN's rests on an extended curve.", "HSE06": 0.01, "DD-r²SCAN": 0.03, "HISS": 0.01, "r²SCAN": 0.0}, {"member": "C_Si–In_Si", "note": "Its own record has further notes. HSE06's rests on an extended curve."}, {"member": "C_Si–Sb_Si", "HSE06": 0.04, "DD-r²SCAN": 0.02, "HISS": 0.03}, {"member": "C_Si–Pt_Si", "note": "Its own record has further notes. HSE06's, DD-r²SCAN's and HISS's rest on an extended curve.", "HSE06": 0.02, "DD-r²SCAN": 0.04, "HISS": 0.07, "r²SCAN": 0.0}, {"member": "Au_Si–C_Si", "note": "Its own record has further notes."}, {"member": "Bi_Si–C_Si", "note": "DD-r²SCAN's rests on an extended curve.", "HSE06": 0.0, "DD-r²SCAN": 0.0, "HISS": 0.0, "r²SCAN": 0.01}]}, {"quantity": "the classical barrier to capturing a hole, in eV, where the level is in the gap and the curves give one under 2.5", "methods_and_checks": ["DFT, in supercells of 120 to 224 sites, with the screened hybrid HSE06, r²SCAN with 1/ε∞ of exact exchange (DD-r²SCAN), the middle-range hybrid HISS and plain r²SCAN. Each has its own band edges and its own curves, along the line between the two charges' minima. A small v is a vacancy. These missed their lab check: half of 16 in HSE06 were 0.12 to 2.3 eV where the measured activation energy is under 0.09, so a high one doesn't show that the real capture is slow."], "members": [{"member": "C_Si–v_Si", "note": "Its own record has further notes. HSE06's, DD-r²SCAN's, HISS's and r²SCAN's rest on an extended curve."}, {"member": "C_Si–H_i", "note": "HSE06's, DD-r²SCAN's and HISS's rest on an extended curve."}, {"member": "C_Si–C_Si", "note": "Its own record has further notes. HSE06's, DD-r²SCAN's, HISS's and r²SCAN's rest on an extended curve."}, {"member": "C_Si–N_Si", "note": "HSE06's, DD-r²SCAN's, HISS's and r²SCAN's rest on an extended curve."}, {"member": "C_Si–N_i", "note": "HSE06's is not found, as too few points count."}, {"member": "C_Si–Na_i", "note": "0 is never the stable charge. Its own record has further notes. HSE06's is 1.2 to 2.3, by where the extension begins."}, {"member": "C_Si–Zn_Si", "note": "Its own record has further notes. HSE06's, DD-r²SCAN's, HISS's and r²SCAN's rest on an extended curve.", "HSE06": 0.1, "DD-r²SCAN": 0.13, "HISS": 0.17, "r²SCAN": 0.08}, {"member": "As_Si–C_Si", "note": "Its own record has further notes. HSE06's, DD-r²SCAN's, HISS's and r²SCAN's rest on an extended curve."}, {"member": "C_Si–In_Si", "note": "Its own record has further notes. HSE06's and HISS's rest on an extended curve.", "HSE06": 0.05, "HISS": 0.0}, {"member": "C_Si–Sb_Si", "note": "HSE06's, DD-r²SCAN's and HISS's rest on an extended curve."}, {"member": "C_Si–Pt_Si", "note": "Its own record has further notes. HSE06's is 1.6 to over 2.5, by where the extension begins. r²SCAN's rests on an extended curve. In HSE06 the range of the hole's barrier includes an extension from a point at which two orbitals seem to mix, which tends to be too high."}, {"member": "Au_Si–C_Si", "note": "Its own record has further notes. HSE06's, DD-r²SCAN's and HISS's rest on an extended curve."}, {"member": "Bi_Si–C_Si", "note": "HSE06's, DD-r²SCAN's, HISS's and r²SCAN's rest on an extended curve."}]}]}